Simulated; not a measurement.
{"formula": "Rb4NpPu3O8", "space_group": "R-3m", "property": "refractive index and optical absorption", "method": {"name": "r²SCAN by independent particles, moved to HSE06's gap, without excitons, local fields, phonons or spin–orbit coupling", "program": "dft", "known_error": "We have no test on magnets, and in our tests on 54 other crystals with direct gaps over 1.2 eV, it missed the refractive index measured below the gap by 3% on average."}, "notes": ["Spin–orbit coupling, which is left out, splits a partly filled f shell, and may change the gap and this spectrum markedly.", "The onsets share the error of HSE06's gap. We have no test on such magnets, and in our tests on four magnetic dioxides of actinides HSE06 missed the measured gap by 0.3 eV on average.", "The remaining notes are on the crystal's structure and ground state.", "A partly filled 5f shell has several states in r²SCAN, and a calculation can end in one that is up to 0.1 eV per atom above the lowest, with another gap and another ranking of the magnetic orders.", "The ground state's moments on neptunium and plutonium are the spins alone, without the orbital moments that spin–orbit coupling brings. The real moments on neptunium and plutonium, and their order, may be quite different, or they may vanish.", "r²SCAN puts the filled 5f levels of neptunium and plutonium too high and the empty ones too low, so the real gap may be much wider than r²SCAN's, as it was by 1.5 to 2 eV in our tests of three dioxides.", "With spin–orbit coupling a gap in r²SCAN is usually too narrow, so it needn't be nearer the real one than the gap without.", "r²SCAN can choose the wrong magnetic order, or give one to a crystal that really has none."], "caution": "Some of these results are doubtful; see the notes after them.", "structure": {"cell": {"a": 7.248, "c": 19.542}, "sites": [["Rb", "3a", 0, 0, 0], ["Rb", "9e", 0.5, 0, 0], ["Np", "3b", 0, 0, 0.5], ["Pu", "9d", 0.5, 0, 0.5], ["O", "6c", 0, 0, 0.2257], ["O", "18h", 0.1667, 0.8333, 0.5601]], "relaxed_in": "r²SCAN", "starting_structure": "a calculated one from the Alexandria database"}, "values": {"refractive_index_at_long_wavelengths": 2.2, "electronic_permittivity": 4.84, "refractive_index_at_589_nm": 2.64, "refractive_index_at_589_nm_by_polarisation": {"across c": 2.84, "along c": 2.17}, "birefringence_at_long_wavelengths": 0.302, "birefringence_at_589_nm": 0.674, "abbe_number": null, "onset_of_direct_absorption_at_1_per_μm_eV": 1.67, "onset_above_band_gap_eV": 0.02, "onset_of_direct_absorption_at_10_per_μm_eV": 2.01, "direct_absorption_at_589_nm_per_μm": 10, "efficiency_of_an_ideal_solar_cell_0.5_μm_thick_by_direct_absorption_percent": 28.3}, "ground_state": {"method": "r²SCAN", "program": "dft", "energy_above_hull_meV_per_atom": 42, "magnetic_order": "antiferromagnetic"}, "notes_on_the_results": {"notes": ["Every transition is moved up by 0.99 eV, which makes the least direct gap 1.65 eV, as in HSE06. That is also its band gap. The calculated cell, of 32 atoms, is nearly 8 copies of a smaller one, whose bands it folds together, so the least direct gap here may be an indirect gap of that smaller cell.", "The transition across r²SCAN's least direct gap is weak: its Kane energy 2|p|²/m is 0.05 eV, as a mean over polarisations (0.08 across c and 0.00 along c). Several states lie at each end, and the Kane energy is summed over those at one end. No transition at that point up to 3.0 eV higher has a mean Kane energy of 1 eV.", "Some polarisation reaches 1 per μm at 1.65 eV, and at 1.87 eV all of them do, a spread of 0.21 eV. By axis, it is first reached at 1.65 eV across c and 1.87 eV along c.", "Up to 9 eV, the mean ε₂, smoothed by 0.1 eV, has peaks of 3.7 at 2.5 eV, 1.3 at 4.8 eV and 3.1 at 7.6 eV.", "Light of 589 nm lies above the direct gap, so the index there is the real part of a complex one, which we haven't tested and which can change fast with the wavelength. The mean index doesn't rise from 656 nm to 486, where it is 2.72 and 2.01, so it has no Abbe number.", "Sunlight (AM1.5G) offers 24.2 mA/cm² above the band gap of 1.65 eV, of which a film 500 nm thick on a mirror, with no reflection at its front, absorbs 22.8. With only the radiative loss of a perfect absorber with that gap, a film's efficiency would be 28.3%. That is as uncertain as the absorption near the edge.", "The shift exceeds the gap that it corrects, so the strength of the absorption near the edge is uncertain. Where that absorption is strong, the index is uncertain too, even at long wavelengths. In a magnet one shift for all transitions is crude, and those within an ion's own shell, which colour many such crystals, are missing. With Np and Pu, spin–orbit coupling could lower the edge by anything from almost nothing to about 1.2 eV, and no value from this spectrum is corrected for that. If p, d or f levels of Np and Pu form a band edge, spin–orbit coupling mixes them, which can brighten a weak or forbidden transition, though not one that parity forbids, and can shrink the spread between polarisations. r²SCAN misplaces the f levels of Np and Pu, so the transitions from or to them are unreliable.", "The remaining notes are on the crystal's structure and ground state.", "Against the structure on which the magnetic orders were first compared, the lowest one's relaxation shifts atoms by up to 0.07 Å.", "The ground state's band edges weren't searched for again with spin–orbit coupling, so its gap with that may be too wide."]}, "run_times": {"this_property": ["HSE06 single point with band energies, 2 runs (32 atoms, 16 k-points, bands at 5 k-points, spin-polarised): 8.8 to 15 min each on 32 vCPUs (Intel Xeon).", "PBEsol+U single point, 2 runs (32 atoms, 4 k-points, spin-polarised): 55 s to 4.1 min each on 4 vCPUs (Intel Xeon).", "PBEsol+U search for the lowest filling of the orbitals (32 atoms, 4 k-points, spin-polarised, light settings): 7.3 min on 4 vCPUs (Intel Xeon).", "r²SCAN single point with independent-particle optics, 2 runs (32 atoms, 100 k-points, spin-polarised): 3.9 min (1 k-point for the optics, 140 empty bands) and 1.9 h (212 empty bands, k·p interpolation between the k-points) on 16 vCPUs (Intel Xeon).", "Together these used 45 vCPU-hours."]}}